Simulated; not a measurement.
{"conductor": "TiB2 (AlB2 type)", "boundary": "(30-32)[1-210] symmetric tilt boundary", "disorientation_deg": 57, "series": ["The resistance of grain boundaries in TiB2 (AlB2 type): symmetric tilt about [1-210]", "The resistance of grain boundaries in TiB2 (AlB2 type): twins by 180° about the boundary's normal", "The resistance of the (30-32)[1-210] symmetric tilt boundary in AlB2 type conductors"], "method": "Landauer transmission at zero bias between two semi-infinite perfect crystals, from plane-wave PAW DFT in our DFT code, in r²SCAN, PBEsol and LAK (the meta-GGA of Lebeda, Aschebrock and Kümmel), all on one structure. The junction's potential comes from a slab of 273 atoms, with about 25 Å or more of each crystal, k-points that span 57 Å or more, Fermi–Dirac occupations at 300 K and no search for lower electronic states. Each crystal's potential comes from a bulk run of its own. The plane waves fade out smoothly around 360 eV in r²SCAN, 330 eV in PBEsol and 570 eV in LAK. The conductance per area, G, is averaged over the electrons' energies at 300 K, with the atoms at rest, and is summed over 1,271 inequivalent k-points in r²SCAN, which the program refined. With G₁ and G₂ the perfect crystals' ballistic conductances, the specific resistance is 1/G − (1/G₁ + 1/G₂)/2, a formula that takes the arriving electrons' directions to be randomised. 1 fΩ m² is 10⁻¹⁵ Ω m². In r²SCAN, PBEsol and LAK we left out the program's second self-consistent run, at 300 K and on refined k-points.", "structure_found_by": "The clean boundary is flat, ordered and at 0 K. 2,635 trials on interatomic potentials, ranked by the learned potential PET-MAD, proposed its forms, at the crystal's own composition. r²SCAN relaxed the best in a periodic bicrystal, whose boundaries are about 13 Å apart, and this is the lowest that ended soundly, or the simplest that ties with it. It was then set between two perfect crystals at r²SCAN's lattice, which were held at the offset of that bicrystal's grains, and r²SCAN relaxed the 19 Å between them again, in a slab with about 7 Å or more of each.", "tests": "On 15 ordered grain boundaries in 11 conductors, 25 Å of each crystal in the slab changed the resistance by at most 0.5%. Relaxing a region about 10 Å thicker around each of those boundaries changed its resistance by at most 2%. As a second code, SIESTA with TBtrans repeated 200 of our smaller ordered boundaries in PBEsol, on the same structures and by the same formula. Of those, 95 had a guest, and 183 were drawn at random. It gave no result on 2 more. Our DFT code's whole resistance differed from SIESTA's by a median 1.3%, and by at most 20%.", "lab_check": "We found no usable measurement of the resistance of a boundary or fault in such a compound. On elemental metals' clean boundaries this method missed its lab check, as in earlier studies, since real polycrystals resisted up to several times as much.", "results": {"r²SCAN": {"specific_resistance_fOhm_m2": 2.91, "conductance_per_fOhm_m2": 0.1707, "perfect_crystal's_ballistic_conductance_per_fOhm_m2": 0.34, "percent_of_channels_reflected": 49.7, "program's_estimate_of_the_k_sum's_error_in_the_conductance_percent": 0.7}, "PBEsol": {"specific_resistance_fOhm_m2": 3.0, "conductance_per_fOhm_m2": 0.167, "perfect_crystal's_ballistic_conductance_per_fOhm_m2": 0.335, "percent_of_channels_reflected": 50.2, "program's_estimate_of_the_k_sum's_error_in_the_conductance_percent": 0.7}, "LAK": {"specific_resistance_fOhm_m2": 2.76, "conductance_per_fOhm_m2": 0.1781, "perfect_crystal's_ballistic_conductance_per_fOhm_m2": 0.351, "percent_of_channels_reflected": 49.2, "program's_estimate_of_the_k_sum's_error_in_the_conductance_percent": 0.7}}, "range_across_methods_as_percent_of_their_mean": 8.4, "resistivity_that_one_such_boundary_across_a_line_every_10_nm_would_add_uOhm_cm": {"r²SCAN": 29.1, "PBEsol": 30.0, "LAK": 27.6}, "copper_calculated_likewise": {"boundary": "Σ5 (210)[001] symmetric tilt boundary", "specific_resistance_fOhm_m2": {"r²SCAN": 0.142, "PBEsol": 0.14, "LAK": 0.146}, "this_boundary's_over_that": {"r²SCAN": 20, "PBEsol": 21, "LAK": 19}}, "the_boundary": {"about": "In r²SCAN, for the clean boundary in the periodic bicrystal. A bond joins unlike atoms within 2.97 Å. An atom is disturbed if its neighbours lie, as a root mean square, over a tenth of the shortest bond from their places in either grain.", "lattice_constants_A": [3.025, 3.025, 3.222], "energy_J_m2": 2.737, "excess_volume_A3_per_A2": 0.01, "repeat's_area_A2": 33.3, "the_boundary's_plane_is": "no mirror or glide plane", "disturbed_atoms_per_nm2": 66.2, "net_bonds_missing_per_nm2": 15.0, "shortest_distances_A": {"bicrystal": {"B–B": 1.68, "B–Ti": 2.25, "Ti–Ti": 2.66}, "bulk": {"B–B": 1.75, "B–Ti": 2.38, "Ti–Ti": 3.02}}}, "its_electrons": {"method": "r²SCAN", "percent_reflected_at_0.15_eV_below_the_Fermi_level_at_it_and_0.15_eV_above": [51, 50, 48], "least_and_most_Bader_charge_e": {"between_the_crystals": {"B": [-1.07, -0.13], "Ti": [1.25, 1.55]}, "in_the_lower_crystal": {"B": -0.77, "Ti": 1.54}}}, "structure": {"repeat_in_the_plane_A": [[3.0248, 0.0, 0.0], [0.0, 10.9949, 0.0]], "lower_crystal": {"fills_the_heights_below_A": 3.13, "vectors_A": [[-3.0248, 0.0, 0.0], [0.0, -10.9949, 0.0], [1.5124, 4.081, 0.7677]], "atoms_A": [["Ti", 0.756, 0.956, 4.282], ["B", -0.756, -0.044, 5.817], ["B", 0.756, 0.372, 6.585]]}, "atoms_between_A": [["B", 0.756, 6.037, 3.518], ["B", 0.756, 9.7, 3.513], ["Ti", 2.269, 7.867, 3.518], ["B", 2.269, 10.117, 4.275], ["B", 2.269, 2.791, 4.282], ["Ti", 0.756, 0.955, 4.275], ["B", 0.756, 3.209, 5.052], ["B", 0.756, 6.861, 5.06], ["Ti", 2.269, 5.037, 5.058], ["B", 2.269, 7.275, 5.83], ["B", 2.269, 10.95, 5.802], ["Ti", 0.756, 9.111, 5.818], ["B", 0.756, 0.373, 6.567], ["Ti", 2.269, 2.208, 6.575], ["B", 0.756, 4.04, 6.594], ["B", 2.269, 8.098, 7.367], ["B", 2.269, 4.457, 7.37], ["Ti", 0.756, 6.277, 7.389], ["Ti", 2.269, 10.364, 8.083], ["B", 0.756, 1.209, 8.091], ["B", 0.756, 8.512, 8.122], ["B", 2.269, 1.63, 8.86], ["Ti", 0.756, 3.458, 8.895], ["B", 2.269, 5.279, 8.93], ["B", 0.756, 9.359, 9.614], ["B", 0.756, 5.695, 9.727], ["Ti", 2.269, 7.514, 9.742], ["B", 2.269, 9.794, 10.34], ["Ti", 0.756, 0.648, 10.366], ["B", 2.269, 2.451, 10.401], ["B", 0.756, 2.851, 11.184], ["Ti", 2.269, 4.644, 11.228], ["B", 0.756, 6.463, 11.322], ["B", 2.269, 10.7, 11.768], ["Ti", 0.756, 8.995, 11.897], ["B", 0.756, 0.111, 12.673], ["Ti", 2.269, 1.851, 12.713], ["B", 0.756, 3.641, 12.758], ["B", 0.756, 5.41, 12.802], ["Ti", 2.269, 7.077, 12.943], ["B", 2.269, 10.414, 13.426], ["B", 0.756, 2.678, 14.284], ["Ti", 2.269, 4.465, 14.328], ["B", 0.756, 8.024, 14.336], ["B", 0.756, 6.239, 14.381], ["B", 2.269, 9.205, 14.691], ["Ti", 0.756, 0.36, 14.975], ["B", 2.269, 2.203, 15.035], ["B", 0.756, 9.01, 15.772], ["B", 0.756, 5.375, 15.88], ["Ti", 2.269, 7.171, 15.893], ["B", 2.269, 1.29, 16.536], ["Ti", 0.756, 3.136, 16.592], ["B", 2.269, 4.952, 16.635], ["Ti", 2.269, 10.028, 17.287], ["B", 0.756, 0.881, 17.317], ["B", 0.756, 8.216, 17.357], ["B", 2.269, 7.798, 18.132], ["B", 2.269, 4.117, 18.145], ["Ti", 0.756, 5.958, 18.15], ["B", 0.756, 0.037, 18.848], ["Ti", 2.269, 1.867, 18.87], ["B", 0.756, 3.701, 18.901], ["B", 2.269, 10.619, 19.625], ["B", 2.269, 6.967, 19.666], ["Ti", 0.756, 8.799, 19.64], ["B", 0.756, 6.549, 20.432], ["B", 0.756, 2.868, 20.422], ["Ti", 2.269, 4.709, 20.43], ["B", 2.269, 2.455, 21.186], ["B", 2.269, 9.793, 21.176], ["Ti", 0.756, 0.623, 21.176], ["B", 0.756, 9.377, 21.949], ["B", 0.756, 5.714, 21.96], ["Ti", 2.269, 7.545, 21.959]], "upper_crystal": {"fills_the_heights_above_A": 22.337, "vectors_A": [[3.0248, 0.0, 0.0], [0.0, 10.9949, 0.0], [-1.5124, -4.081, 0.7677]], "atoms_A": [["Ti", 2.269, 10.039, 17.348], ["B", 3.781, 11.039, 18.883], ["B", 2.269, 10.623, 19.651]]}}, "run_times": ["r²SCAN relaxation between two leads, in our DFT code (129 atoms): 10 s on one H100.", "r²SCAN transmission in our DFT code (273 atoms): 188 s on one H100.", "PBEsol transmission in our DFT code (273 atoms): 232 s on one H100.", "LAK transmission in our DFT code (273 atoms): 258 s on one H100."]}